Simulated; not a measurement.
{"formula": "ZrAt2Cl", "space_group": "Cmcm", "property": "optical response and colour of a metal", "method": {"name": "r²SCAN+rVV10", "program": "dft", "known_error": "In our tests on 21 metals, its reflectance near 633 nm missed the measured one by 4 percentage points in the median, but by 19 to 28 in copper, TiN and AuAl₂, and in an earlier test by 38 in VN."}, "notes": ["The spectrum is that of independent particles, without local fields or spin–orbit coupling. The free electrons' damping isn't calculated, but taken as 0.1 eV. The transitions between bands are smeared by 0.1 eV, and their lifetimes, which would smooth peaks and dips, are left out.", "A reflectance is a flat surface's at normal incidence, and the colour is that of its mirror reflection in daylight. They and ε are means over polarisations. The film is free-standing and has that mean ε, and the sunlight is AM1.5G. The sphere is far smaller than the wavelength, and a value for a range is a mean over photon energy. The dip is the lowest clear local minimum from 390 to 750 nm, and its place is only rough.", "The lowest plasmon is taken as the first energy at which ε₁ rises through zero with an ε₂ under 2, or under 5 if that zero is sharp. The strongest peak of energy loss can lie far higher.", "The remaining notes are on the crystal's structure and ground state.", "Nearly all the compounds of At from which the hull is built are copies of like elements' compounds, so a missing competing phase is likelier than usual.", "Spin–orbit coupling, left out unless a result names it, is strong in At. In our r²SCAN tests it raised four astatides' formation energies by 0.2 eV per At atom, lowered KAtF₄'s by as much, and narrowed the astatides' gaps by up to 0.9 eV."], "caution": "Some of these results are doubtful; see the notes after them.", "structure": {"cell": {"a": 13.822, "b": 6.646, "c": 6.352}, "sites": [["Zr", "4a", 0, 0, 0], ["At", "8g", 0.1559, 0.2075, 0.25], ["Cl", "4c", 0, 0.7016, 0.25]], "relaxed_in": "r²SCAN+rVV10", "starting_structure": "a guess, made by putting other elements into another crystal's structure, with its cell estimated from like compounds, by learned potentials and a fit to DFT's volumes"}, "values": {"unscreened_plasma_energy_of_free_electrons_eV": 2.25, "least_unscreened_plasma_energy_over_polarisations_eV": 0.56, "polarisation_of_plasmon_and_onset": "along c", "lowest_plasmon_eV": 1.6, "interband_onset_eV": 0.34, "width_of_clear_window_above_plasmon_eV": 1.17, "reflectance_percent": {"450 nm": 27, "550 nm": 18, "633 nm": 15, "650 nm": 15}, "permittivity_at_633_nm": {"ε1": 5.4, "ε2": 0.46}, "dip_in_reflectance": {"wavelength_nm": 710, "reflectance_percent": 13}, "interband_ε2": {"0.5 eV": 1.9, "0.75 eV": 1.5, "1 eV": 0.61, "1.25 eV": 0.35, "1.5 eV": 0.24, "2 eV": 0.41, "3 eV": 6.3, "5 eV": 5.7}, "colour_CIELAB": {"L*": 50, "a*": 1, "b*": -15, "C*": 15}, "sunlight_absorbed_by_an_opaque_piece_percent": 73, "daylight_through_a_10_nm_film_percent": 86, "width_of_hyperbolic_range_eV": 1.22, "absorption_of_a_small_sphere_in_water_um2_per_um3": {"400 to 700 nm": 4.2, "700 to 1350 nm": 10}, "mean_interband_ε2_from_800_to_2500_nm": 0.9}, "ground_state": {"method": "r²SCAN+rVV10", "program": "dft", "energy_above_hull_meV_per_atom": 8, "magnetic_order": "none"}, "notes_on_the_results": {"notes": ["The free electrons' plasma energy is 2.25 eV (0.7 along a, 0.6 along b and 3.8 along c). The plasmon is given for light polarised along c, where the crystal conducts best. With the transitions between bands, the lowest plasmon lies at 1.60 eV, where that polarisation's ε₁ rises through zero and ε₂, with the free electrons' part, is 0.63. By axis, the lowest plasmons are: none under 8 eV (a zero at 0.26 eV is too damped) along a, none under 8 eV (a zero at 0.21 eV is too damped) along b and 1.60 eV along c.", "Up to 8 eV, the mean ε₂ of the transitions between bands has local peaks of 2.3 at 0.6 eV, 6.3 at 3.0 eV, 4.3 at 4.2 eV and 6.5 at 5.3 eV. For light polarised along c, the ε₂ of the transitions between bands first reaches 1 at 0.34 eV. It stays under 1 from the plasmon up to 2.78 eV, which is a clear window of 1.17 eV.", "At 633 nm, by axis, ε is 7.9 + 0.74i along a, 6.1 + 0.21i along b and 2.3 + 0.43i along c. Depending on the polarisation, it reflects 23% along a, 18% along b and 5% along c, a contrast of 18 points.", "Between 0.5 and 5 eV, a small sphere of it in water absorbs with its most prominent peak at 1.30 eV, where its cross-section for each volume is 42 μm² per μm³ and ε is −3.4 + 1.1i for the polarisation that absorbs most. The sphere's plasmon needs ε₁ near −3.5 and a small ε₂.", "From 0.3 eV, the lowest energy that is looked at, to 1.52 eV the crystal is hyperbolic: ε₁ is negative for one polarisation and positive for another, and in both larger in size than ε₂. The loss matters least at 1.04 eV, where ε is 6.2 + 0.44i along a, 5.0 + 0.39i along b and −8.6 + 2.1i along c. Its upper end is set by the negative ε₁, and just beyond it ε is −0.65 + 0.70i along c.", "Local fields would change ε most for light polarised perpendicular to its chains. Its free electrons move almost only along one direction. Such a metal often opens a gap by a Peierls distortion, which needs a larger cell or less symmetry than the relaxation allows."]}, "run_times": {"this_property": ["r²SCAN+rVV10 single point with independent-particle optics (8 atoms, 200 k-points, 88 empty bands, k·p interpolation between the k-points): 92 min on 4 vCPUs (Intel Xeon)."]}}